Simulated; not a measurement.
{"formula": "ScSbTe", "space_group": "I4/mmm", "property": "relaxed structure and formation energy", "method": {"name": "r²SCAN+rVV10", "program": "dft"}, "notes": ["A learned potential took the relaxation's first steps, and DFT finished it. No distortion of lower symmetry was looked for, except any that an order of spins or orbitals brings, so the crystal may be unstable against one.", "The values with spin–orbit coupling rest on a further run, with no atom moved. All the others leave it out.", "The hull is built from a list of measured and predicted phases of these elements, in the same method. Most of those were relaxed by a learned potential and then loosely by DFT, which in a few left the potential's cell as it was.", "In our tests the cohesive energies of 22 transition metals missed by 0.4 eV per atom on average, and a compound carries its elements' errors in proportion.", "The states at the Fermi level are averaged over about 0.1 eV.", "The formation energy is relative to hcp Sc (ferromagnetic in r²SCAN+rVV10, unlike the real metal; the moments lower that metal by about 40 meV per Sc atom), rhombohedral Sb and trigonal Te.", "Our list of phases has no other structure of this formula, so none was compared."], "values": {"formation_energy_eV_per_atom": -0.969, "energy_above_hull_meV_per_atom": 83, "cohesive_energy_eV_per_atom": 4.14, "band_gap_eV": 0.0, "states_at_fermi_level_per_eV_per_atom": 0.11, "unenhanced_sommerfeld_coefficient_mJ_per_K2_per_mol_of_atoms": 0.26, "density_g_per_cm3": 6.41, "volume_Å3_per_atom": 25.4, "magnetic_order": "none", "formation_energy_with_spin_orbit_eV_per_atom": -0.966, "band_gap_with_spin_orbit_eV": 0.0, "states_at_fermi_level_with_spin_orbit_per_eV_per_atom": 0.1, "dimensions_of_bonding": 3, "is_polar": false, "nearest_neighbours_Å": {"Sb–Sb": 2.92, "Sc–Te": 3.04}, "neighbours": {"Sc": "5 Te (1 at 3.04 and 4 at 3.05 Å) and 4 Sb at 3.25 Å", "Sb": "4 Sb at 2.92 Å and 4 Sc at 3.25 Å", "Te": "5 Sc (1 at 3.04 and 4 at 3.05 Å) [TeSc₅ square pyramid]"}, "lowest_mixture_of_other_formulas": [{"formula": "Sc2Te3", "space_group": "Fddd", "share_of_atoms": 0.556, "formation_energy_eV_per_atom": -1.442, "structure_is_from": "the Materials Project"}, {"formula": "ScSb", "space_group": "Fm-3m", "share_of_atoms": 0.222, "formation_energy_eV_per_atom": -1.13, "structure_is_from": "the Materials Project"}, {"formula": "Sb", "share_of_atoms": 0.222}], "energy_above_that_mixture_meV_per_atom": 83}, "structure": {"cell": {"a": 4.132, "c": 17.845}, "sites": [["Sc", "4e", 0, 0, 0.1405], ["Sb", "4c", 0, 0.5, 0], ["Te", "4e", 0, 0, 0.3106]], "relaxed_in": "r²SCAN+rVV10", "before_relaxation": {"source": "a calculated one from the Alexandria database", "space_group": "I4/mmm", "cell": {"a": 4.167, "c": 17.931}, "sites": [["Sc", "4e", 0, 0, 0.1406], ["Sb", "4c", 0, 0.5, 0], ["Te", "4e", 0, 0, 0.3101]]}}, "notes_on_the_results": {"notes": ["Through its 5 Te, Sc shares edges with 8 Sc, and corners with 4 Sc (Sc–Te–Sc 147°). That count leaves out Sb.", "No lower state came from starting with parallel spins.", "It has no gap, as the valence and conduction bands overlap, by at least 0.28 eV.", "With spin–orbit coupling it has no gap, as the valence and conduction bands overlap by at least 0.14 eV. Without it there is none, as they overlap by at least 0.28 eV. The two overlaps come from different k-points, so a change in them needn't all be the coupling's."], "on_the_method": {"known_error": "On compounds with a large volume per atom in our tests, it missed measured formation enthalpies by 0.06 eV per atom and volumes by 1.7% on average. Its competing phases and elements may have used any of our builds. Put on one zero, their energies agreed within 0.13 meV per atom in nine of ten, but about one magnetic run in fifty ended in another state."}}, "run_times": {"relaxation_and_ground_state": ["The learned potential PET-MAD, first guess at the structure, which DFT may not use (6 atoms): 18 s on 4 vCPUs (AMD EPYC).", "r²SCAN+rVV10 single point, 5 runs (6 atoms): from 8 s (64 k-points, spin-polarised) to 11 s (576 k-points) on 4 vCPUs (AMD EPYC), summing to 46 s.", "r²SCAN+rVV10 relaxation (6 atoms, 243 k-points, 5 steps): 14 s on 4 vCPUs (AMD EPYC).", "r²SCAN+rVV10 single point with band energies, 2 runs (6 atoms, 400 k-points): 8 s (bands at 158 k-points) and 13 s (bands at 464 k-points) on 16 vCPUs (AMD EPYC).", "r²SCAN+rVV10 single point with band energies, 2 runs (6 atoms, 400 k-points): 11 s (bands at 107 k-points) and 12 s (bands at 39 k-points) on 4 vCPUs (AMD EPYC).", "r²SCAN+rVV10 single point with density of states (6 atoms, 147 k-points, 1,176-point k-mesh for the density of states): 17 s on 4 vCPUs (AMD EPYC).", "r²SCAN+rVV10+SOC single point with density of states (6 atoms, 147 k-points, 1,176-point k-mesh for the density of states): 32 s on 16 vCPUs (AMD EPYC).", "r²SCAN+rVV10+SOC single point with band energies (6 atoms, 147 k-points, bands at 11 k-points): 6 s on 16 vCPUs (AMD EPYC).", "Together these used 24 vCPU-minutes."]}}